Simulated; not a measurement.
{"material": "amorphous SiO₂/largely crystalline HfO₂ with an oxide layer of 50% Ga and 50% Yb", "family": "dipole layers between amorphous silica and largely crystalline hafnia", "design": {"dopant": "Ga", "codopant": "Yb", "share": 50}, "added_cations_1e14_per_cm2": {"Ga": 3.63, "Yb": 3.63}, "method": "Learned potentials made this structure. NEP89 quenched the two films, and PET-MAD relaxed them, and then, with every mass set to 25 u, melted the middle of the stack at 5000 K, held it at 3200 K for 4.5 ps, cooled it to 1400 K in 9 ps and then to 100 K, and relaxed it. r²SCAN in VASP at 420 eV (PAW, Γ point, dipole correction) then relaxed it for up to 12 steps, towards 0.12 eV/Å. Atoms tagged 0 stayed where the potentials put them, and those tagged 2 moved as one body. A threshold shift is the vacuum step of a blank, which is the same stack with a layer of HfO₂, less this stack's. The learned potential is poor for open 4f shells, so it melted Lu in place of Yb, and only the DFT relaxation tells the two apart. There Yb is trivalent, with its 4f electrons held in the core, so their levels are left out of the gap. Our DFT code has no PAW file of Eu, Gd or Yb with 4f in the core, so VASP calculated these cells. The undoped ones are our DFT code's.", "check_against_measurements": "This method missed its check: for six elements, differences between mean shifts were 0.32 V off, where 0.25 was allowed and predicting no change gives 0.44. That supports a large change's direction, and not its size. The other quantities are unchecked. No measured shift was compared for Ga. No measured shift was compared for Yb.", "limits": "There is no silicon channel, gate metal or fixed charge, and the layer was put at the interface by hand. The potentials have no explicit long-range electrostatics. PET-MAD's energies favour large dipoles more than r²SCAN's do, so it probably exaggerates differences between layers. The slab's free faces can set its gap. The melt's height is fixed by an assumed volume for each oxide, which the added thickness mostly repeats.", "note": "This is one small glass. Its step scatters from glass to glass by 0.6 to 1.2 V, depending on the layer, so only the mean of many is a prediction. A state's shares are of its weight inside VASP's PAW spheres, and another division would give other shares.", "zero_of_the_shifts": "The blank only adds HfO₂ to HfO₂, which should shift nothing, yet its vacuum step lies 0.26 ± 0.05 V from that of the stack with no layer, for an unknown cause. So the zero of these shifts is unsure by about that much, and those from the blank were mostly more negative than the measured ones.", "threshold_shift_of_all_cells_V": {"mean": 0.029, "standard_error": 0.077, "cells": 128, "mean_from_the_stack_with_no_layer": 0.294}, "r2SCAN": {"vacuum_step_hafnia_less_silica_eV": -1.348, "slab_gap_eV": 4.19, "highest_filled_state_shares": {"Si": 0.0, "O": 0.94, "Hf": 0.0, "Ga": 0.01, "Yb": 0.05}, "lowest_empty_state_shares": {"Si": 0.04, "O": 0.38, "Hf": 0.16, "Ga": 0.35, "Yb": 0.06}, "threshold_shift_V": -0.564, "largest_force_left_eV_per_angstrom": 0.298, "dopants": {"Ga": {"effective_coordination_number": 4.22, "oxygen_bond_angstrom": 1.903, "share_of_its_oxygens_on_Si": 0.53, "share_of_its_oxygens_on_Hf": 0.4}, "Yb": {"effective_coordination_number": 4.84, "oxygen_bond_angstrom": 2.164, "share_of_its_oxygens_on_Si": 0.81, "share_of_its_oxygens_on_Hf": 0.38}}, "Si_O_Si_bridges": 36, "oxygens_on_one_Si": 24, "O_O_bonds": 0}, "structure_from_the_learned_potentials": {"cell_angstrom": [10.5, 10.5, 29.0], "elements": "Si Si O O O O Si Si O Si Si Si O O Si O O O O O Si Si Si O Si Si O O Si Si O Si O O O O O Si Si O O O O O O O O O O O Si O Si O O O Si O O O Si O O O O O O O O Si Si O O O O O O O O Hf Hf O Hf Hf O O Hf O O Hf Hf O O O Hf O O O O O O O Hf O O Hf Hf Hf Hf O O Hf Hf O O O Hf Hf O O O O O O Hf O O Hf Hf O O O O Hf O O Hf O O O Hf O Hf O Ga O O O Yb O Ga O Yb O Ga O Yb O Yb O O Ga O O", "tags": "01010001011101111101010101100000111011110001101110110101101000011001101012222211222222211221121212121111111222211221222111212212121221111122111111111111111111111111", "positions_angstrom": [[0.085, 1.847, 6.334], [0.995, 8.043, 9.292], [5.733, 1.923, 8.997], [3.847, 2.429, 12.408], [9.48, 2.924, 5.703], [9.494, 8.159, 6.274], [8.336, 3.964, 6.33], [9.064, 6.472, 14.896], [6.788, 7.422, 6.045], [2.982, 3.126, 11.266], [6.791, 1.269, 10.048], [1.205, 0.598, 16.684], [6.843, 3.628, 5.756], [6.456, 10.175, 10.015], [5.129, 9.352, 10.576], [1.649, 2.058, 11.043], [4.073, 5.159, 14.022], [5.693, 8.619, 14.719], [8.656, 5.58, 6.226], [8.993, 8.874, 10.44], [0.212, 9.227, 6.626], [0.586, 3.362, 11.255], [4.4, 2.756, 8.602], [7.939, 6.522, 10.83], [8.275, 7.118, 6.706], [8.791, 7.309, 9.77], [1.088, 8.825, 10.781], [4.267, 8.167, 5.263], [3.259, 9.254, 6.013], [3.869, 7.798, 8.382], [1.657, 8.867, 5.902], [5.261, 3.991, 6.016], [7.828, 9.654, 15.856], [5.501, 8.704, 11.99], [0.034, 10.296, 12.583], [4.216, 2.88, 5.391], [1.557, 4.829, 14.356], [6.677, 9.941, 14.676], [2.807, 5.899, 14.715], [3.734, 3.41, 9.892], [1.594, 2.156, 5.785], [10.28, 0.24, 6.138], [2.362, 7.375, 8.809], [4.859, 8.049, 9.604], [9.571, 5.319, 13.924], [8.092, 7.309, 8.326], [8.318, 1.624, 9.503], [2.86, 5.668, 16.337], [7.645, 6.96, 14.267], [3.715, 9.208, 7.584], [5.061, 4.255, 14.989], [2.063, 10.364, 17.854], [5.203, 6.975, 5.942], [2.728, 7.426, 14.278], [8.313, 3.641, 7.911], [9.594, 8.058, 12.744], [10.141, 9.041, 11.603], [0.012, 2.103, 7.936], [10.371, 6.897, 9.504], [4.516, 6.73, 7.382], [3.172, 1.799, 6.062], [5.078, 5.465, 5.317], [3.427, 1.845, 7.673], [1.897, 4.364, 11.42], [10.072, 3.534, 10.03], [3.462, 0.288, 5.506], [4.916, 3.97, 7.629], [3.822, 10.283, 10.576], [6.619, 1.826, 11.554], [9.313, 2.744, 8.804], [0.068, 4.085, 14.084], [0.502, 9.185, 8.244], [0.08, 4.361, 18.003], [4.274, 4.26, 21.924], [1.797, 2.504, 23.682], [4.606, 6.009, 23.736], [9.856, 2.502, 23.736], [1.797, 6.007, 23.683], [2.706, 7.709, 18.237], [9.3, 5.995, 18.339], [3.163, 9.506, 22.209], [7.046, 9.508, 23.68], [5.751, 7.755, 23.31], [0.5, 4.252, 23.312], [4.274, 0.757, 21.925], [1.746, 7.757, 21.723], [0.499, 7.753, 23.31], [10.34, 7.779, 18.056], [8.04, 4.205, 18.226], [0.502, 0.753, 23.312], [8.414, 9.505, 22.209], [0.118, 9.759, 19.53], [5.547, 6.087, 19.766], [9.526, 0.754, 21.924], [9.554, 9.452, 14.386], [6.996, 7.753, 21.723], [10.475, 10.217, 16.126], [1.797, 9.505, 23.682], [0.266, 2.565, 19.984], [7.048, 6.008, 23.683], [7.795, 7.815, 18.008], [4.098, 3.064, 15.657], [6.631, 4.295, 19.651], [5.167, 7.648, 17.811], [5.683, 2.382, 19.878], [1.28, 7.914, 19.572], [1.404, 4.334, 19.681], [3.163, 6.009, 22.209], [5.749, 0.756, 23.311], [4.605, 9.506, 23.736], [7.044, 2.505, 23.681], [3.917, 9.39, 18.152], [9.111, 9.412, 18.092], [9.857, 6.003, 23.734], [1.746, 4.256, 21.726], [8.626, 5.991, 16.378], [8.413, 2.503, 22.21], [8.414, 6.004, 22.209], [4.603, 2.509, 23.737], [8.072, 9.463, 19.979], [2.894, 2.316, 20.066], [3.92, 9.726, 16.162], [9.524, 4.252, 21.925], [2.196, 1.409, 15.716], [3.163, 2.508, 22.209], [6.996, 0.755, 21.725], [6.141, 3.524, 14.047], [5.748, 4.257, 23.312], [9.358, 2.674, 18.491], [6.994, 4.257, 21.726], [8.091, 6.084, 20.02], [1.746, 0.758, 21.724], [9.524, 7.755, 21.922], [6.569, 7.796, 19.614], [8.148, 2.492, 20.132], [2.903, 5.841, 20.008], [6.846, 0.781, 19.654], [4.505, 1.112, 17.723], [4.275, 7.758, 21.922], [9.856, 9.503, 23.736], [1.449, 0.817, 19.659], [2.791, 9.6, 20.072], [3.961, 5.886, 18.217], [5.573, 9.648, 19.423], [4.13, 1.131, 15.825], [10.439, 3.155, 15.359], [3.161, 10.26, 13.608], [8.29, 0.877, 18.14], [6.611, 7.143, 16.174], [5.727, 0.803, 14.579], [3.811, 8.869, 14.487], [0.333, 6.084, 19.834], [7.329, 7.815, 12.354], [2.709, 3.95, 18.2], [5.627, 2.149, 13.003], [10.408, 3.251, 12.696], [1.841, 3.576, 16.296], [5.134, 4.187, 18.301], [2.281, 0.097, 11.866], [10.038, 7.736, 15.178], [0.561, 1.701, 17.712], [4.185, 2.643, 18.718], [7.741, 9.86, 13.43], [5.63, 5.342, 16.049]]}, "structure_after_r2SCAN": {"cell_angstrom": [10.5, 10.5, 29.0], "elements": "Si Si O O O O Si Si O Si Si Si O O Si O O O O O Si Si Si O Si Si O O Si Si O Si O O O O O Si Si O O O O O O O O O O O Si O Si O O O Si O O O Si O O O O O O O O Si Si O O O O O O O O Hf Hf O Hf Hf O O Hf O O Hf Hf O O O Hf O O O O O O O Hf O O Hf Hf Hf Hf O O Hf Hf O O O Hf Hf O O O O O O Hf O O Hf Hf O O O O Hf O O Hf O O O Hf O Hf O Ga O O O Yb O Ga O Yb O Ga O Yb O Yb O O Ga O O", "tags": "01010001011101111101010101100000111011110001101110110101101000011001101012222211222222211221121212121111111222211221222111212212121221111122111111111111111111111111", "positions_angstrom": [[0.085, 1.847, 6.334], [1.001, 8.042, 9.288], [5.733, 1.923, 8.997], [3.707, 2.287, 12.362], [9.48, 2.924, 5.703], [9.494, 8.159, 6.274], [8.336, 3.964, 6.33], [8.538, 6.398, 15.121], [6.788, 7.422, 6.045], [2.902, 3.107, 11.248], [6.772, 1.267, 10.075], [0.532, 0.726, 16.836], [6.843, 3.628, 5.756], [6.406, 10.178, 10.019], [5.139, 9.329, 10.651], [1.511, 2.083, 11.089], [3.659, 5.13, 14.035], [5.317, 8.673, 14.904], [8.656, 5.58, 6.226], [8.999, 8.862, 10.439], [0.212, 9.227, 6.626], [0.514, 3.456, 11.241], [4.4, 2.756, 8.602], [7.967, 6.475, 10.821], [8.275, 7.118, 6.706], [8.794, 7.301, 9.765], [1.113, 8.792, 10.776], [4.267, 8.167, 5.263], [3.259, 9.254, 6.013], [3.869, 7.798, 8.382], [1.657, 8.867, 5.902], [5.261, 3.991, 6.016], [7.264, 9.493, 16.362], [5.605, 8.652, 12.024], [0.067, 10.201, 12.599], [4.216, 2.88, 5.391], [1.126, 5.148, 14.257], [6.473, 9.863, 14.959], [2.465, 6.032, 14.681], [3.671, 3.362, 9.885], [1.594, 2.156, 5.785], [10.28, 0.24, 6.138], [2.362, 7.375, 8.809], [4.801, 8.076, 9.645], [9.005, 5.229, 14.127], [8.092, 7.309, 8.326], [8.308, 1.653, 9.552], [2.489, 5.792, 16.309], [7.18, 6.941, 14.421], [3.715, 9.208, 7.584], [4.714, 4.182, 14.918], [1.284, 10.422, 18.047], [5.203, 6.975, 5.942], [2.484, 7.573, 14.228], [8.313, 3.641, 7.911], [9.603, 7.947, 12.692], [10.177, 8.975, 11.574], [0.012, 2.103, 7.936], [10.373, 6.892, 9.491], [4.516, 6.73, 7.382], [3.172, 1.799, 6.062], [5.078, 5.465, 5.317], [3.427, 1.845, 7.673], [1.876, 4.384, 11.424], [10.074, 3.611, 9.965], [3.462, 0.288, 5.506], [4.916, 3.97, 7.629], [3.824, 10.24, 10.88], [6.553, 1.755, 11.606], [9.313, 2.744, 8.804], [-0.253, 4.235, 14.054], [0.502, 9.185, 8.244], [-1.002, 4.217, 18.28], [3.148, 4.175, 22.064], [0.671, 2.42, 23.822], [3.48, 5.925, 23.876], [8.73, 2.418, 23.876], [0.672, 5.922, 23.823], [1.73, 7.642, 18.371], [8.328, 5.883, 18.591], [2.038, 9.422, 22.349], [5.92, 9.423, 23.82], [4.625, 7.671, 23.45], [-0.626, 4.167, 23.452], [3.148, 0.673, 22.065], [0.62, 7.672, 21.863], [-0.627, 7.668, 23.45], [9.327, 7.719, 18.281], [7.016, 4.132, 18.383], [-0.624, 0.668, 23.452], [7.288, 9.421, 22.349], [-0.889, 9.675, 19.702], [4.471, 5.981, 19.966], [8.4, 0.669, 22.064], [9.571, 9.264, 14.314], [5.87, 7.668, 21.863], [10.323, 10.328, 15.736], [0.671, 9.42, 23.822], [-0.778, 2.414, 20.117], [5.922, 5.923, 23.823], [6.826, 7.603, 18.252], [3.735, 2.964, 15.544], [5.612, 4.213, 19.798], [4.25, 7.539, 17.985], [4.592, 2.404, 20.182], [0.279, 7.815, 19.727], [0.388, 4.204, 19.776], [2.037, 5.924, 22.349], [4.623, 0.671, 23.451], [3.48, 9.421, 23.876], [5.918, 2.42, 23.821], [2.992, 9.264, 18.346], [8.011, 9.305, 18.36], [8.731, 5.919, 23.874], [0.62, 4.171, 21.866], [7.998, 5.981, 16.573], [7.287, 2.418, 22.35], [7.288, 5.919, 22.349], [3.478, 2.424, 23.877], [6.973, 9.363, 20.146], [1.802, 2.32, 20.121], [3.36, 9.71, 16.421], [8.398, 4.167, 22.065], [1.752, 1.604, 16.249], [2.038, 2.423, 22.349], [5.87, 0.67, 21.865], [5.798, 3.53, 13.935], [4.623, 4.172, 23.452], [8.315, 2.553, 18.671], [5.868, 4.172, 21.866], [7.012, 5.961, 20.224], [0.62, 0.673, 21.864], [8.399, 7.67, 22.062], [5.533, 7.675, 19.785], [7.042, 2.435, 20.273], [1.827, 5.782, 20.174], [5.656, 0.757, 19.748], [3.961, 1.087, 18.005], [3.149, 7.673, 22.062], [8.73, 9.418, 23.876], [0.391, 0.699, 19.796], [1.73, 9.476, 20.242], [2.993, 5.881, 18.461], [4.503, 9.508, 19.693], [3.604, 1.076, 15.923], [10.335, 3.217, 15.262], [3.024, 10.614, 14.04], [7.195, 0.782, 18.378], [5.964, 7.061, 16.293], [5.671, 0.77, 14.675], [3.499, 8.995, 14.715], [-0.68, 5.986, 20.013], [7.312, 7.639, 12.428], [1.682, 4.052, 18.216], [5.53, 1.961, 13.085], [10.194, 3.506, 12.604], [1.668, 3.724, 16.136], [4.133, 4.134, 18.377], [2.3, 0.268, 12.083], [9.635, 7.576, 15.286], [-0.586, 1.416, 17.807], [3.22, 2.582, 18.892], [7.68, 9.656, 13.836], [5.284, 5.176, 16.024]]}, "run_times": ["melt and quench of 2 cells with the learned potential PET-MAD, 64 runs (164 atoms): 2,583 to 5,877 s each on 4 vCPUs (AMD EPYC, Intel Xeon).", "r²SCAN relaxation in VASP, 128 runs (164 atoms): 961 to 6,635 s each on 16 vCPUs (AMD EPYC, Intel Xeon).", "HSE06 single point in VASP, 4 runs (164 atoms): 1,147 to 1,885 s each on 16 vCPUs (AMD EPYC, Intel Xeon)."]}